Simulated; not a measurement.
{"formula": "Na5NbO5", "space_group": "C2/c", "property": "band gap", "method": {"name": "HSE06, without phonons or spin–orbit coupling, but for the values that name the coupling", "program": "dft"}, "caution": "The crystal's structure or ground state is in some doubt; see the notes after the results.", "structure": {"cell": {"a": 6.268, "b": 10.183, "c": 9.991, "beta": 106.73}, "sites": [["Na", "4e", 0, 0.1689, 0.25], ["Na", "8f", 0.1656, 0.3416, 0.0783], ["Na", "8f", 0.1707, 0.1147, 0.5498], ["Nb", "4e", 0, 0.5918, 0.25], ["O", "4e", 0, 0.406, 0.25], ["O", "8f", 0.132, 0.3295, 0.6182], ["O", "8f", 0.2027, 0.1072, 0.1044]], "relaxed_in": "r²SCAN", "starting_structure": "a measured one from the Crystallography Open Database"}, "values": {"band_gap_eV": 4.18, "gap_type": "direct", "valence_top_at": "Γ", "conduction_bottom_at": "Γ", "least_direct_gap_eV": 4.18, "band_gap_with_spin_orbit_eV": 4.18}, "ground_state": {"method": "r²SCAN", "program": "dft", "energy_above_hull_meV_per_atom": 0, "band_gap_eV": 3.14, "magnetic_order": "none"}, "notes_on_the_results": {"notes": ["Spin–orbit coupling doesn't change the gap in r²SCAN on this structure, and so is taken not to change HSE06's.", "The remaining notes are on the crystal's structure and ground state.", "Learned potentials relaxed some other structures of this formula and put them higher, and DFT didn't calculate them, so one may still be lower."], "on_the_method": {"known_error": "In our tests on 35 oxides of early transition metals to which it gave over 4 eV, HSE06's gap was always wider than the measured one, mostly an edge of absorption, by 1.0 eV on average."}}, "run_times": {"this_property": ["HSE06 single point with band energies (22 atoms, 18 k-points, bands at 4 k-points): 22 s on 16 vCPUs (AMD EPYC).", "r²SCAN+SOC single point with band energies (22 atoms, 45 k-points, with a search for the band edges over many further k-points): 25 s on 16 vCPUs (AMD EPYC).", "Together these used 13 vCPU-minutes.", "Of these, the runs added for a study of the band edges with spin–orbit coupling (methods run: r²SCAN+SOC) used 6.7 vCPU-minutes.", "A calculation may also rest on runs that weren't added for it."]}}